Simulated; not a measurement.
{"formula": "V4O3F9", "space_group": "P1", "property": "orbital make-up of the electronic states", "method": {"name": "r²SCAN+U (U = 1 eV on V), with Löwdin's projections of the states", "program": "our DFT code", "known_error": "In our tests on eleven compounds of Cr to Ni, VASP's U, which acts on other orbitals than our DFT code's, gave the d states 1 to 9 points more of the valence edge, in one made the lowest empty state another band's, and moved the d states' centre up by up to 0.4 eV and the anion's p down by up to 0.6 in the five where those were compared, while another choice of orbitals often changes a share by 10 to 60% of itself."}, "notes": ["Our DFT code projects the states on free atoms' orbitals, made orthogonal by Löwdin's method, and our own script averages over energy, so counts and shares are approximate.", "A shell's centre is the mean energy of the middle 80% of its filled states, over all its element's atoms, and its marks are the means around their 10% and 90% points. Its count includes its share of the bonds, so a formally empty shell has one too.", "What a shell has below the lowest energy that is counted, as in the 2s bands of N, O and F, is left out, so its count can be short.", "Energies are from the valence-band top, and states are counted down to −12 eV. A shell may have gaps between its marks, so its centre is a mean and needn't be a level. Weight in a distant band can pull a mark far out, and the centre too.", "The U lowers the filled states of the shell that it acts on and raises the empty ones, so these figures depend on its size.", "The shares of the highest filled and the lowest empty state are means over any states that are degenerate with them. Those within 0.3 eV can differ, since a flatter band nearby can outweigh that state.", "The rest of the states lies in shells that aren't named, such as most elements' outer s, or in no orbital, as between the atoms. Most metals' empty p shells aren't projected on, so their neighbours' counts and shares take in part of that weight.", "The remaining notes are on the crystal's structure and ground state.", "In our tests on five chlorides and bromides, the gap in r²SCAN with a U was up to 1.5 eV too narrow. We have tested no fluoride, whose gap may be several eV too narrow.", "r²SCAN+U can choose the wrong magnetic order, or give one to a crystal that really has none."], "caution": "The crystal's structure or ground state is in some doubt; see the notes after the results.", "structure": {"cell": {"a": 5.168, "b": 5.282, "c": 8.854, "alpha": 74.16, "beta": 90.03, "gamma": 61.13}, "sites": [["V", "1a", 0, 0, 0], ["V", "1a", 0.2292, 0.4534, 0.748], ["V", "1a", 0.4824, 0.9823, 0.5044], ["V", "1a", 0.7366, 0.5056, 0.2629], ["O", "1a", 0.1441, 0.2164, 0.9248], ["O", "1a", 0.2711, 0.2501, 0.6298], ["O", "1a", 0.6928, 0.7151, 0.3772], ["F", "1a", 0.1657, 0.2303, 0.3263], ["F", "1a", 0.1883, 0.7216, 0.8801], ["F", "1a", 0.2972, 0.7485, 0.5872], ["F", "1a", 0.3136, 0.7106, 0.1774], ["F", "1a", 0.6481, 0.2365, 0.8367], ["F", "1a", 0.6731, 0.2127, 0.4256], ["F", "1a", 0.7763, 0.2222, 0.1374], ["F", "1a", 0.801, 0.7342, 0.6811], ["F", "1a", 0.8101, 0.7375, 0.079]], "relaxed_in": "r²SCAN+U (U = 1 eV on V)", "starting_structure": "a calculated one from the Materials Project"}, "values": {"filled_shells": {"V 3d": {"electrons_per_atom": 2.9, "centre_eV": -3.49, "lower_mark_eV": -6.6, "upper_mark_eV": -0.3}, "O 2p": {"electrons_per_atom": 4.6, "centre_eV": -3.9, "lower_mark_eV": -5.8, "upper_mark_eV": -2.7}, "F 2p": {"electrons_per_atom": 5.6, "centre_eV": -4.93, "lower_mark_eV": -6.7, "upper_mark_eV": -3.3}}, "shares_within_0.3_eV_of_the_valence_band_top_percent": {"V 3d": 80, "F 2p": 14, "O 2p": 5, "the rest": 1}, "shares_within_0.3_eV_of_the_conduction_band_bottom_percent": {"V 3d": 79, "O 2p": 11, "F 2p": 8, "the rest": 2}, "shares_of_the_highest_filled_state_percent": {"V 3d": 78, "F 2p": 15, "O 2p": 5, "the rest": 1}, "shares_of_the_lowest_empty_state_percent": {"V 3d": 81, "O 2p": 11, "F 2p": 6, "the rest": 2}, "other_spins_edge_below_the_valence_band_top_eV": 2.48, "other_spins_edge_above_the_conduction_band_bottom_eV": 0.79, "top_and_bottom_have_opposite_spins": false}, "ground_state": {"method": "r²SCAN+U", "program": "our DFT code", "energy_above_hull_meV_per_atom": 1, "magnetic_order": "ferromagnetic", "kind_of_order_is_decided_in_this_method": false}, "notes_on_the_results": {"notes": ["The remaining notes are on the crystal's structure and ground state.", "The magnetic order is undecided, since the lowest states are too close to rank with confidence.", "The electrons with a U may settle in several states, and this is the lowest that a search found in this cell."]}, "run_times": {"this_property": ["Our DFT code, r²SCAN+U single point with density of states (16 atoms, 108 k-points, 1,183-point k-mesh for the density of states, spin-polarised): 3.0 min on 16 vCPUs (AMD EPYC)."]}}